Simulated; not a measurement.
{"formula": "MgGaAlTeSe3", "space_group": "P1", "property": "Raman spectrum", "method": {"name": "harmonic modes at Γ, from force constants by displacements in r²SCAN+rVV10, and Born charges and Raman tensors by perturbation theory in r²SCAN, with Placzek's formula for a powder's areas at 532 nm and 300 K, off resonance", "program": "The DFT code, with our own scripts for the modes, their symmetries and their areas", "known_error": "In our tests on 40 insulators, half of 110 measured Raman lines were met within 1.4%, and nine in ten within 7%; the line of largest area was the one that is measured strongest in 8 of 10 crystals (whose spectra we took from memory), and no efficiency was set against a measured one."}, "notes": ["Strongest means of largest area. Widths aren't calculated, and a narrow line may stand taller.", "Only a few kinds of bond are examined in naming a mode's motion, so it may also stretch others.", "Stability away from Γ wasn't calculated.", "The values leave out spin–orbit coupling.", "The remaining notes are on the crystal's structure and ground state.", "The gap in r²SCAN+rVV10 is typically 20 to 30% too narrow, by our tests."], "caution": "Some of these results are doubtful; see the notes after them.", "structure": {"cell": {"a": 5.798, "b": 5.914, "c": 6.777, "alpha": 114.26, "beta": 114.51, "gamma": 91.06}, "sites": [["Mg", "1a", 0, 0, 0], ["Ga", "1a", 0.5276, 0.4895, 0.0132], ["Al", "1a", 0.7862, 0.2624, 0.5235], ["Te", "1a", 0.4071, 0.8624, 0.2974], ["Se", "1a", 0.1528, 0.1306, 0.7461], ["Se", "1a", 0.6255, 0.5963, 0.7429], ["Se", "1a", 0.9007, 0.3941, 0.2786]], "relaxed_in": "r²SCAN+rVV10", "starting_structure": "a calculated one from the Open Quantum Materials Database"}, "values": {"lines_allowed_by_symmetry": 18, "strongest_line_cm-1": 121, "strongest_line_percent_of_area": 32, "strongest_line_efficiency_1e-9_per_cm_per_sr": 1400, "total_efficiency_1e-9_per_cm_per_sr": 4300, "lines": [{"frequency_cm-1": 71, "symmetry": "A", "area_percent_of_strongest": 30, "kinetic_energy_and_motion": "Se 43%, Te 38%"}, {"frequency_cm-1": 81, "symmetry": "A", "area_percent_of_strongest": 33, "kinetic_energy_and_motion": "Se 70%, Te 16%"}, {"frequency_cm-1": 95, "symmetry": "A", "area_percent_of_strongest": 10, "kinetic_energy_and_motion": "Se 39%, Ga 26%, Te 20%"}, {"frequency_cm-1": 104, "symmetry": "A", "area_percent_of_strongest": 12, "kinetic_energy_and_motion": "Te 40%, Se 32%, Ga 18%"}, {"frequency_cm-1": 112, "symmetry": "A", "area_percent_of_strongest": 12, "kinetic_energy_and_motion": "Se 63%, Ga 18%"}, {"frequency_cm-1": 121, "symmetry": "A", "area_percent_of_strongest": 100, "kinetic_energy_and_motion": "Se 65%, Te 26%"}, {"frequency_cm-1": 131, "symmetry": "A", "area_percent_of_strongest": 51, "kinetic_energy_and_motion": "Se 90%"}, {"frequency_cm-1": 166, "symmetry": "A", "area_percent_of_strongest": 35, "kinetic_energy_and_motion": "Se 74%, Te 21%"}, {"frequency_cm-1": 190, "symmetry": "A", "area_percent_of_strongest": 8, "kinetic_energy_and_motion": "Se 67%, Te 24%"}, {"frequency_cm-1": 223, "symmetry": "A", "area_percent_of_strongest": 3, "kinetic_energy_and_motion": "Ga 54%, Se 35%; stretches Ga–Se"}, {"frequency_cm-1": 230, "symmetry": "A", "area_percent_of_strongest": 3, "kinetic_energy_and_motion": "Ga 52%, Se 45%; stretches Ga–Se"}, {"frequency_cm-1": 242, "symmetry": "A", "area_percent_of_strongest": 4, "kinetic_energy_and_motion": "Ga 47%, Se 45%; stretches Ga–Se"}, {"frequency_cm-1": 249, "symmetry": "A", "area_percent_of_strongest": 5, "kinetic_energy_and_motion": "Mg 76%"}, {"frequency_cm-1": 272, "symmetry": "A", "area_percent_of_strongest": 1, "kinetic_energy_and_motion": "Mg 76%, Se 18%"}, {"frequency_cm-1": 280, "symmetry": "A", "area_percent_of_strongest": 1, "kinetic_energy_and_motion": "Mg 72%, Se 22%"}, {"frequency_cm-1": 313, "symmetry": "A", "area_percent_of_strongest": 2, "kinetic_energy_and_motion": "Al 75%"}, {"frequency_cm-1": 355, "symmetry": "A", "area_percent_of_strongest": "<1", "kinetic_energy_and_motion": "Al 84%; stretches Al–Se"}, {"frequency_cm-1": 360, "symmetry": "A", "area_percent_of_strongest": "<1", "kinetic_energy_and_motion": "Al 83%, Se 16%; stretches Al–Se"}], "optical_modes_by_where_symmetry_allows_them": {"Raman and infrared": "18A"}, "mean_electronic_permittivity": 5.89}, "ground_state": {"method": "r²SCAN+rVV10", "program": "dft", "energy_above_hull_meV_per_atom": 37, "magnetic_order": "none"}, "notes_on_the_results": {"notes": ["In the vibration at 121 cm⁻¹, with the largest move of an atom taken as 0.1 Å, the first-order changes of length include +0.01 to +0.02 Å for Al–Se (2.40 Å long), +0.01 to +0.03 Å for Mg–Se (2.58 to 2.59 Å long), +0.02 Å for Ga–Te (2.60 Å long), +0.02 Å for Al–Te (2.61 Å long) and +0.03 Å for Mg–Te (2.79 Å long).", "For the three strongest lines, the sites with at least 15% of the kinetic energy are: Se3 (52%) and Te (26%) in the A line at 121 cm⁻¹; Se1 (45%) and Se2 (39%) in the A line at 131 cm⁻¹; Se2 (26%), Se1 (25%), Se3 (23%) and Te (21%) in the A line at 166 cm⁻¹. An element's sites are numbered in the structure's order.", "With a least direct gap of only 2.46 eV in r²SCAN+rVV10, the Raman strengths are rough, and in our test a gap of 1.2 eV gave ZnO the wrong strongest line. They grow fast as a gap narrows, so any error in the gap shows in them, and a laser of 2.33 eV that is near the real gap, or above it, gives other strengths, by resonance.", "Polar modes are given at their transverse frequencies, with only the Raman area that is scattered within about 15 cm⁻¹ of those. Their longitudinal and oblique waves scatter at other frequencies, up to 381 cm⁻¹, and are left out of the lines, the total and the shares."]}, "run_times": {"this_property": ["r²SCAN+rVV10 finite-difference Γ-point phonons with their ground state (7 atoms, 100 k-points): 2.8 min on 16 vCPUs (Intel Xeon).", "r²SCAN DFPT permittivity and Born charges with their ground state (7 atoms, 100 k-points, further k-points of its own for the field's response): 23 s on 16 vCPUs (AMD EPYC).", "r²SCAN DFPT Raman tensors and χ⁽²⁾ with their ground state (7 atoms, 4×4×4 k-mesh, 180-point k-mesh for the density and further k-points of its own for the field's response): 3.1 min on 16 vCPUs (AMD EPYC).", "Together these used 1.7 vCPU-hours."]}}